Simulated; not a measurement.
{"formula": "UNb2O7", "space_group": "Cmcm", "property": "magnetic ordering temperature, exchange couplings and magnons", "method": {"name": "r²SCAN linear response, with a classical Monte Carlo", "program": "The DFT code and UppASD 6.0.2", "known_error": "Our tests had too few crystals with such spins to give its error, but a weak ferromagnet's temperature can be over ten times too high."}, "notes": ["These values belong to the calculated collinear order, which may well not be the real one, and another order would have others.", "The spins are turned slightly, with all the electrons free to relax, and the energy is mapped on E = −Σ J e·e over pairs of unit vectors, so a positive J favours parallel spins.", "The response is on a k-mesh of 400 points, with 212 empty bands and a smearing of 0.1 eV.", "The response leaves out the U with which the crystal was relaxed.", "The Curie–Weiss temperature is much rougher than an ordering temperature, and can have the wrong sign where couplings compete.", "The remaining notes are on the crystal's structure and ground state.", "The ground state's moments on uranium are the spins alone, without the orbital moments that spin–orbit coupling brings. The real moments on uranium, and their order, may be quite different, or they may vanish.", "r²SCAN+U can choose the wrong magnetic order, or give one to a crystal that really has none."], "caution": "Some of these results are doubtful; see the notes after them.", "structure": {"cell": {"a": 3.809, "b": 21.263, "c": 6.447}, "sites": [["U", "4c", 0, 0.1439, 0.25], ["Nb", "4c", 0, 0.336, 0.25], ["Nb", "4c", 0, 0.9763, 0.25], ["O", "4c", 0, 0.2514, 0.25], ["O", "4c", 0, 0.4529, 0.25], ["O", "4c", 0, 0.8639, 0.25], ["O", "8f", 0, 0.051, 0.0638], ["O", "8f", 0, 0.3472, 0.5506]], "relaxed_in": "r²SCAN+U (U = 1 eV on uranium)", "starting_structure": "a measured one from the Crystallography Open Database"}, "values": {"curie_temperature_K": null}, "ground_state": {"method": "r²SCAN+U", "program": "dft", "energy_above_hull_meV_per_atom": 0, "magnetic_order": "ferromagnetic", "kind_of_order_is_decided_in_this_method": false}, "notes_on_the_results": {"notes": ["Because of the f moments of U, none of the figures below is given as a value.", "An oxide or a halide without a gap is often a false metal, whose couplings can be far from the real crystal's.", "In this calculation it is a metal. Its spins are U 1.98 μB, with what they induce around them. Spin–orbit coupling is left out, and the functional describes the f moments of U badly, so what follows may be far from the truth.", "The chief couplings in meV, each with the first atom's number of such neighbours: U–U +6.27 (2 at 3.81 Å), +0.23 (4 at 5.86 Å), +0.68 (2 at 6.45 Å), +0.22 (2 at 6.92 Å), +0.65 (4 at 7.49 Å), −0.30 (2 at 7.62 Å).", "All of one atom's couplings add up to: U +17.9 meV. The model fades them out between 7 and 14 Å, and each sum is of the faded ones, though the chief couplings are given whole.", "In the model this order is stable against every small turn, so no spiral, canting or other order lies lower.", "In a classical Monte Carlo (UppASD) it orders at 43 K, against 69 K in mean field. The Curie–Weiss temperature is +69 K.", "Magnons, by UppASD's linear spin-wave theory without anisotropy: their band is 32 meV wide, and the stiffness D of ħω = Dq² is 61 meV Å², the geometric mean of three principal values that run from 19 to 110. That is an exchange stiffness A of 0.37 pJ/m. The higher magnons would be broadened by the electrons' spin flips.", "The remaining notes are on the crystal's structure and ground state.", "The magnetic order is undecided, since the lowest states are too close to rank with confidence.", "The gap depends on the order: in r²SCAN+U and on the same k-points, another state, with opposed spins and no net moment, has a gap of 0.35 eV.", "The crystal comes out as a metal with its U, which suits insulators: a U favours moments, and an order of charges or orbitals that would open a gap can be missed."]}, "run_times": {"this_property": ["r²SCAN single point (20 atoms, 60 k-points, spin-polarised, light settings): 33 s on 4 vCPUs (AMD EPYC).", "r²SCAN single point with exchange couplings (20 atoms, 400 k-points, spin-polarised): 20 min on 32 vCPUs (AMD EPYC).", "UppASD, classical Heisenberg Monte Carlo temperature scan with the model's ground state and spin waves (2 spins and 94 couplings per cell, supercells of some thousands of spins): 34 s on 16 vCPUs (AMD EPYC).", "Together these used 11 vCPU-hours."]}}